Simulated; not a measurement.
{"formula": "Sr2GeO4", "space_group": "Pna2_1", "property": "point defect", "of": {"defect": "C on O's site", "site": ["O", "4a", 0.1364, 0.3313, 0.6134]}, "method": {"name": "HSE06 supercell at one k-point, with the atoms held where r²SCAN left them after a search in PBEsol, and corrected for its size", "program": "VASP 6.6.1, with our DFT code for the band gap and the permittivities, and pydefect 0.10.1 for the correction", "known_error": "Only two deep acceptors' levels were checked, which were 0.06 and 0.13 eV deeper than measured."}, "notes": ["The remaining notes are on the crystal's structure and ground state.", "The gap in r²SCAN is typically 20 to 30% too narrow, by our tests."], "caution": "Some of these results are doubtful; see the notes after them.", "structure": {"cell": {"a": 14.306, "b": 5.877, "c": 9.936}, "sites": [["Sr", "4a", 0.0442, 0.2237, 0], ["Sr", "4a", 0.1209, 0.203, 0.3672], ["Sr", "4a", 0.1286, 0.728, 0.7721], ["Sr", "4a", 0.2035, 0.7088, 0.142], ["Ge", "4a", 0.0207, 0.2723, 0.6536], ["Ge", "4a", 0.2355, 0.7188, 0.486], ["O", "4a", 0.005, 0.0458, 0.7651], ["O", "4a", 0.0301, 0.4782, 0.2221], ["O", "4a", 0.0433, 0.7865, 0.0051], ["O", "4a", 0.1232, 0.82, 0.5186], ["O", "4a", 0.1364, 0.3313, 0.6134], ["O", "4a", 0.2025, 0.1444, 0.135], ["O", "4a", 0.2038, 0.4652, 0.9305], ["O", "4a", 0.2478, 0.5074, 0.3624]], "relaxed_in": "r²SCAN", "starting_structure": "a calculated one from the Materials Project"}, "values": {"host_band_gap_eV": 5.47, "stable_charges": null, "transition_levels": [{"charges": "+4/+3", "above_valence_band_eV": 2.45, "below_conduction_band_eV": 3.02}, {"charges": "+3/+1", "above_valence_band_eV": null, "below_conduction_band_eV": null}, {"charges": "+1/0", "above_valence_band_eV": null, "below_conduction_band_eV": null}, {"charges": "0/-1", "above_valence_band_eV": null, "below_conduction_band_eV": null}, {"charges": "-1/-2", "above_valence_band_eV": 3.98, "below_conduction_band_eV": 1.49}]}, "ground_state": {"method": "r²SCAN", "program": "our DFT code", "energy_above_hull_meV_per_atom": 0, "magnetic_order": "none"}, "notes_on_the_results": {"notes": ["Charges from +4 to −2 were calculated, in a supercell of 112 atoms whose images lie 11.5 Å apart. There, at one mean-value k-point, away from Γ, VASP relaxed 22 defect structures with PBEsol, and then, with r²SCAN, the best at each charge that the defect held. A relaxation stops, often at its first step in the second functional, once it is predicted to gain under 4 meV more in the first or 8 meV in the second, and that gain is counted. One that runs out of steps may have up to 50 meV left. The size correction (after Kumagai and Oba) uses a static permittivity of 12.1 to 13.5 by axis. Of three sites it is on the one that is lowest at a charge of −2, by 0.55 and 0.59 eV in PBEsol. Its other charges were started only there, and on another site its levels may differ. Of the eight sites that O has, only three were calculated.", "VASP then ran HSE06 on seven of the defect's structures and on the perfect cell, with the atoms held. Those are the states that were stable in r²SCAN or might become so, and the hybrid hasn't tested any other charge. The valence-band top is the perfect cell's highest level, moved by r²SCAN's step from its k-point to the true top, and the gap of 5.5 eV is HSE06's by our DFT code.", "The study in r²SCAN has these doubts. The closed shell at a charge of +2 came out unstable beside a stable open one, from whose structure it wasn't started. So a lower form or spin of it may have been missed, and its energy and levels aren't settled. The closed shell at a charge of 0 came out unstable beside a stable open one, from whose structure it wasn't started. So a lower form or spin of it may have been missed, and its energy and levels aren't settled. That charge may be the lowest in mid-gap, so the energy there isn't settled. The hybrid ran only on its structures, so a level beside a charge of +2 and 0 isn't settled here either.", "As the Fermi level rises through the gap, the defect's charge seems to go from +4 to +3, then +1, then 0, then −1, then −2. (+4/+3) lies 2.45 eV above the valence-band top and 3.02 eV below the conduction-band bottom. (+3/+1) isn't settled, and came out 2.57 eV above the valence-band top and 2.90 eV below the conduction-band bottom. It takes more than one electron at once (negative U), and there the charge +2 lies 0.67 eV higher. (+1/0) isn't settled, and came out 3.59 eV above the valence-band top and 1.88 eV below the conduction-band bottom. (0/−1) isn't settled, and came out 3.62 eV above the valence-band top and 1.85 eV below the conduction-band bottom. (−1/−2) lies 3.98 eV above the valence-band top and 1.49 eV below the conduction-band bottom.", "Counting from the valence-band top, the study from r²SCAN's energies, in the same gap, has (+4/+3) at 2.30 eV; (+3/+1) at 2.44 eV; (+1/−1) at 3.44 eV; (−1/−2) at 4.03 eV. Not all of that study's levels are settled.", "At a charge of −2, it has 2 Ge at 1.83 to 2.01 Å and 2 Sr at 2.54 to 2.59 Å, where O had 1 Ge at 1.74 Å and 2 Sr at 2.42 to 2.57 Å, and lies 0.5 Å off the site. At a charge of −1, with one unpaired electron and 69% of the atoms' spin on one C, it has 2 Ge at 1.88 to 2.13 Å and 3 Sr at 2.63 to 2.77 Å, where O had 1 Ge at 1.74 Å and 3 Sr at 2.42 to 2.82 Å, and lies 0.5 Å off the site. At a charge of 0, it has 1 O at 1.66 Å, 1 Ge at 1.90 Å and 2 Sr at 2.61 to 2.71 Å, where O had 1 Ge at 1.74 Å and 2 Sr at 2.42 to 2.57 Å, and lies 0.5 Å off the site, and one O atom has moved 1.0 Å towards the defect's site. At a charge of +1, with one unpaired electron and 70% of the atoms' spin on one C, it has 1 O at 1.48 Å and 1 Sr at 2.68 Å, where O had 1 Ge at 1.74 Å and 2 Sr at 2.42 to 2.57 Å (of which 1 Sr is now 2.70 Å away and 1 Ge is now 1.95 Å away), and lies 0.4 Å off the site, and one O atom has moved 1.2 Å towards the defect's site. At a charge of +3, with one unpaired electron and 75% of the atoms' spin on one C and one O, it has 2 O at 1.30 to 1.50 Å, where O had 1 Ge at 1.74 Å and 2 Sr at 2.42 to 2.57 Å (of which 2 Sr are now 2.68 to 3.91 Å away and 1 Ge is now 2.08 Å away), and lies 1.2 Å off the site, and 2 O atoms have moved 0.9 to 1.1 Å towards the defect's site.", "At a charge of +4, HSE06 leaves a force of 1.0 eV/Å, net of any in the perfect cell, on an atom, so that state might gain up to some tenths of an eV by relaxing.", "No charge more positive than +4 was calculated, though it may reach one, so a level may be missing. Only the nearest neighbours are listed, so longer bonds may be left out.", "HSE06 often makes so wide a gap too narrow, by a few tenths of an eV or, in the widest, by over 2 eV, so levels may lie further from one edge or both than is given, and one just inside the true gap may be missed."]}, "run_times": {"this_property": ["Our DFT code, r²SCAN single point (56 atoms, 12 k-points): 36 s on 4 vCPUs (AMD EPYC).", "Our DFT code, HSE06 single point (56 atoms, 8 k-points): 2.8 min on 32 vCPUs (AMD EPYC).", "Our DFT code, r²SCAN single point with band energies (56 atoms, 30 k-points, bands at 4 k-points): 22 s on 16 vCPUs (AMD EPYC).", "Our DFT code, r²SCAN DFPT Γ-point phonons, permittivity and Born charges with their ground state (56 atoms, 12 k-points, further k-points of its own for the field's response): 6.8 min on 16 vCPUs (AMD EPYC).", "pydefect, finite-size charge corrections, 31 runs: 2 to 3 s each on 4 vCPUs, summing to 67 s.", "Its runs, timed or not, include those on the perfect crystal, and the semilocal search for the defect's structures."]}}